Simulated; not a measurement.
{"formula": "Sr3Ge2P4", "space_group": "P2_1/c", "property": "relaxed structure and formation energy", "method": {"name": "r²SCAN+rVV10", "program": "dft", "known_error": "On compounds with a large volume per atom in our tests, it missed measured formation enthalpies by 0.06 eV per atom and volumes by 1.7% on average. Its competing phases and elements may have used any of our builds. Put on one zero, their energies agreed within 0.13 meV per atom in nine of ten, but about one magnetic run in fifty ended in another state."}, "notes": ["A learned potential took the relaxation's first steps, and DFT finished it. No distortion of lower symmetry was looked for, except any that an order of spins or orbitals brings, so the crystal may be unstable against one.", "The hull is built from a list of measured and predicted phases of these elements, in the same method. Most of those were relaxed by a learned potential and then loosely by DFT, which in a few left the potential's cell as it was.", "A label such as Sr1 counts that element's sites, in the structure's order.", "Our list of phases has no other structure of this formula, so none was compared.", "The gap in r²SCAN+rVV10 is typically 20 to 30% too narrow, by our tests."], "structure": {"cell": {"a": 7.447, "b": 18.101, "c": 7.25, "beta": 112.02}, "sites": [["Sr", "4e", 0.2163, 0.1845, 0.0108], ["Sr", "4e", 0.2566, 0.0645, 0.5118], ["Sr", "4e", 0.261, 0.5581, 0.5051], ["Ge", "4e", 0.212, 0.6274, 0.0263], ["Ge", "4e", 0.3138, 0.7411, 0.9088], ["P", "4e", 0.0105, 0.5604, 0.7577], ["P", "4e", 0.048, 0.6853, 0.2187], ["P", "4e", 0.4904, 0.5685, 0.2374], ["P", "4e", 0.4959, 0.7006, 0.718]], "relaxed_in": "r²SCAN+rVV10", "before_relaxation": {"source": "a measured one from the Crystallography Open Database", "space_group": "P2_1/c", "cell": {"a": 7.459, "b": 18.142, "c": 7.259, "beta": 112.04}, "sites": [["Sr", "4e", 0.2152, 0.1843, 0.0106], ["Sr", "4e", 0.257, 0.0642, 0.5125], ["Sr", "4e", 0.2611, 0.5578, 0.5054], ["Ge", "4e", 0.2128, 0.6279, 0.0266], ["Ge", "4e", 0.3139, 0.7411, 0.9084], ["P", "4e", 0.0101, 0.5609, 0.757], ["P", "4e", 0.0494, 0.6846, 0.2188], ["P", "4e", 0.4906, 0.5693, 0.2374], ["P", "4e", 0.4949, 0.7011, 0.7168]]}}, "values": {"formation_energy_eV_per_atom": -0.96, "energy_above_hull_meV_per_atom": 0, "cohesive_energy_eV_per_atom": 4.09, "band_gap_eV": 1.12, "gap_is_direct": false, "least_direct_gap_eV": 1.18, "density_g_per_cm3": 3.9, "volume_Å3_per_atom": 25.17, "magnetic_order": "none", "dimensions_of_bonding": 3, "is_polar": false, "nearest_neighbours_Å": {"Ge–P": 2.31, "Sr–P": 3.03}, "neighbours": {"Sr1": "6 P at 3.04 to 3.26 Å [SrP₆ octahedron, angles 80 to 97°]", "Sr2 and Sr3": "6 P at 3.03 to 3.25 Å [SrP₆ octahedron, angles 77 to 102°]", "Ge1": "3 P (1 at 2.31, 1 at 2.32 and 1 at 2.41 Å) and 1 Ge at 2.45 Å [GeP₃, with angles of 110, 114 and 117°]", "Ge2": "3 P (1 at 2.36 and 2 at 2.39 Å) and 1 Ge at 2.45 Å [GeP₃, with angles of 111, 112 and 116°]", "P1 and P3": "1 Ge at 2.31 to 2.32 Å and 5 Sr at 3.03 to 3.09 Å", "P2 and P4": "2 Ge at 2.36 to 2.41 Å (95 to 99° apart) and 4 Sr at 3.10 to 3.26 Å"}, "shortest_distances_of_other_pairs_Å": {"Sr–Ge": 3.5, "Sr–Sr": 3.97}, "lowest_mixture_of_other_formulas": [{"formula": "Sr4GeP4", "space_group": "P-43n", "share_of_atoms": 0.625, "formation_energy_eV_per_atom": -1.164, "structure_is_from": "the Materials Project"}, {"formula": "SrP3", "space_group": "C2/m", "share_of_atoms": 0.222, "formation_energy_eV_per_atom": -0.798, "structure_is_from": "the Materials Project"}, {"formula": "Ge", "share_of_atoms": 0.153}], "energy_above_that_mixture_meV_per_atom": -55}, "measured": ["Measured at an unlisted temperature: a = 7.459 Å, b = 18.142 Å, c = 7.259 Å and β = 112.04° (Zeitschrift für Naturforschung B 37, 1564, 1982; COD 7222710). The relaxed volume is 0.5% smaller. In the measured cell, the relaxed fractional coordinates put every atom within 0.02 Å of its measured place.", "Measured: volume 25.29 Å³/atom (diffraction)."], "notes_on_the_results": {"notes": ["Through its 6 P, Sr1 shares edges with 8 Sr and 1 Ge, and corners with 4 Sr (Sr–P–Sr 168 to 176°) and 8 Ge. Through their 6 P, Sr2 and Sr3 each share edges with 9 Sr and 2 Ge, and corners with 4 Sr (Sr–P–Sr 168 to 177°) and 4 Ge. Through its 3 P, Ge1 shares edges with 3 Sr, and corners with 8 Sr and 1 Ge (Ge–P–Ge 95°). Through its 3 P, Ge2 shares edges with 2 Sr, and corners with 8 Sr and 3 Ge (Ge–P–Ge 95 to 99°).", "The formation energy is relative to fcc Sr (ferromagnetic in r²SCAN+rVV10, unlike the real metal; the moments lower that metal by about 8 meV per Sr atom), diamond Ge and black P (measured enthalpies usually start from red P or else from white P, which lies higher).", "The relaxed crystal is itself among the listed phases, one from the Materials Project, and the Materials Project or the COD lists a sample in its space group.", "No moments survive from a start with parallel spins.", "The band gap is indirect, from Γ to a point near k = (0.49, 0, −0.47). The least direct gap lies at Γ. Here k is in the reciprocal axes of the conventional cell."]}, "run_times": {"relaxation_and_ground_state": ["The learned potential PET-MAD, first guess at the structure, which DFT may not use (36 atoms): 10 s on 4 vCPUs (AMD EPYC).", "r²SCAN+rVV10 single point, 2 runs (36 atoms): 17 s (12 k-points, spin-polarised) and 20 s (40 k-points) on 16 vCPUs (AMD EPYC).", "r²SCAN+rVV10 relaxation (36 atoms, 12 k-points, 5 steps): 15 s on 16 vCPUs (AMD EPYC).", "r²SCAN+rVV10 single point with band energies, 5 runs (36 atoms, 12 k-points): from 15 s (bands at 6 k-points) to 39 s (bands at 42 k-points) on 16 vCPUs, summing to 1.9 min.", "Together these used 45 vCPU-minutes."]}}